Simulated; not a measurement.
{"formula": "FeNi", "space_group": "C2/m", "property": "magnetic moments under pressure", "method": {"name": "r²SCAN, from cells of slightly less and more volume with the shape and atoms relaxed, at 0 K", "program": "dft", "known_error": "In our tests of r²SCAN on three strongly magnetic metals, the net moment's fall with pressure was within 12% of the measured one in two of them, but three times too small in YFe₂, and in 29 crystals whose d ln m/d ln V was 1 or more, another meta-GGA found no magnetic order in half, and typically differed by a factor of two in the rest."}, "notes": ["The remaining notes are on the crystal's structure and ground state.", "r²SCAN puts the magnetic metals Cr, Fe and Co too low in energy beside many of their compounds, so one that has been made can seem unstable, most of all where that element is among its competing phases.", "r²SCAN can give a metal moments that are too large, or that the real one lacks, and can choose the wrong order."], "caution": "Some of these results are doubtful; see the notes after them.", "structure": {"cell": {"a": 9.332, "b": 2.499, "c": 4.335, "beta": 117.24}, "sites": [["Fe", "4i", 0.1199, 0, 0.2841], ["Ni", "4i", 0.3715, 0, 0.2109]], "relaxed_in": "r²SCAN", "starting_structure": "a calculated one from the Alexandria database"}, "values": {"log_moment_slope_with_log_volume": 0.5, "hydrostatic_bulk_modulus_GPa": 190}, "ground_state": {"method": "r²SCAN", "program": "dft", "energy_above_hull_meV_per_atom": 80, "magnetic_order": "ferromagnetic"}, "notes_on_the_results": {"notes": ["With 2% less and more volume (steps of 0.02 in ln V), and the shape and atoms relaxed, in the same magnetic order, the pressure changes by +3.98 and −3.62 GPa, which is a bulk modulus of 190 GPa. Each 1% of volume changes a by 0.32%, b by 0.32% and c by 0.30%, and the angles too.", "The integral of the spin density's size, which is 2.03 μB per atom, changes by −1.01% when squeezed and by +1.00% when stretched, so d ln m/d ln V is 0.50. The net moment changes by −0.029 and +0.029 μB per formula unit.", "In this method a strain lowers the structure's energy, so it is mechanically unstable, and these results are for it with its symmetry kept.", "The remaining notes are on the crystal's structure and ground state.", "The crystal lies 80 meV per atom above another structure of this formula, a measured one (COD 9010017) in space group P4/mmm."]}, "run_times": {"this_property": ["r²SCAN relaxation in a fixed cell, 9 runs (4 atoms, 5,292 k-points, spin-polarised): from 25 s (1 step) to 1.8 min (4 steps) on 16 vCPUs (Intel Xeon), summing to 8.4 min."]}}